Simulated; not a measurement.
{"formula": "LaNi2", "space_group": "I4_1/amd", "property": "orbital make-up of the electronic states", "method": {"name": "r²SCAN, with Löwdin's projections of the states", "program": "our DFT code", "known_error": "In our tests on 61 crystals, our DFT code and VASP agreed within 0.05 eV on a centre and 1 point on a share nine times in ten, but another choice of orbitals often changes a share by 10 to 60% of itself, and typically moves a centre by 0.1 eV, or by 0.3 for an early metal's d and 0.7 for a metal's p."}, "notes": ["Our DFT code projects the states on free atoms' orbitals, made orthogonal by Löwdin's method, and our own script averages over energy, so counts and shares are approximate.", "A shell's centre is the mean energy of the middle 80% of its filled states, over all its element's atoms, and its marks are the means around their 10% and 90% points. Its count includes its share of the bonds, so a formally empty shell has one too.", "Energies are from the Fermi level, and states are counted down to −12 eV, or −17 for La 5d. A shell may have gaps between its marks, so its centre is a mean and needn't be a level. Weight in a distant band can pull a mark far out, and the centre too.", "Densities of states are of both spins, and are converged to about 5%, except beside narrow peaks and in dips. Those at the Fermi level are averaged over about 0.1 eV, so beside a steep edge they take in its tail.", "The rest of the states lies in shells that aren't named, such as most elements' outer s, or in no orbital, as between the atoms. Most metals' empty p shells aren't projected on, so their neighbours' counts and shares take in part of that weight.", "The d shell of La is wide enough to take in part of the neighbours' states, so its weight in the filled states and at the Fermi level can be too high.", "The f shell of La is empty in the free atom, so its count is mixed in from other states, and its weight in the filled states and at the Fermi level depends much on the projection."], "caution": "The crystal's structure or ground state is in some doubt; see the notes after the results.", "structure": {"origin_choice": 2, "cell": {"a": 4.023, "c": 14.104}, "sites": [["La", "4a", 0, 0.75, 0.125], ["Ni", "8e", 0, 0.25, 0.2924]], "relaxed_in": "r²SCAN", "starting_structure": "a calculated one from the Alexandria database"}, "values": {"filled_shells": {"La 5d": {"electrons_per_atom": 2.3, "centre_eV": -2.41, "lower_mark_eV": -4.2, "upper_mark_eV": -0.7}, "La 4f": {"electrons_per_atom": 0.2, "centre_eV": -1.72, "lower_mark_eV": -3.0, "upper_mark_eV": -0.5}, "Ni 3d": {"electrons_per_atom": 8.9, "centre_eV": -1.81, "lower_mark_eV": -2.9, "upper_mark_eV": -0.6}}, "states_at_the_fermi_level_per_eV_per_atom": 0.82, "mean_states_per_eV_per_atom_in_ranges_from_the_fermi_level": {"−1.5 to 0 eV": 1.72, "−0.3 to 0 eV": 0.92, "0 to 0.3 eV": 0.71, "0 to 1.5 eV": 0.79}, "shares_at_the_fermi_level_percent": {"Ni 3d": 61, "La 5d": 22, "La 4f": 2, "the rest": 15}, "states_at_the_fermi_level_per_eV_per_atom_of_its_element": {"La 5d": 0.54, "La 4f": 0.044, "Ni 3d": 0.76}}, "ground_state": {"method": "r²SCAN", "program": "our DFT code", "energy_above_hull_meV_per_atom": 22, "magnetic_order": "ferromagnetic", "kind_of_order_is_decided_in_this_method": false}, "notes_on_the_results": {"notes": ["Within 1.5 eV of the Fermi level the density of states, per eV and atom and averaged over about 0.1 eV, is highest (2.59) at the lower end of that range. Within 1.5 eV of the Fermi level it is lowest (0.56) at +0.55 eV.", "The remaining notes are on the crystal's structure and ground state.", "The magnetic order is undecided, since the lowest states are too close to rank with confidence. DFT often gives a metal weak moments that the real one lacks, so this one's may not be real."]}, "run_times": {"this_property": ["Our DFT code, r²SCAN single point with density of states (6 atoms, 9×9×9 k-mesh, 17×17×17 k-mesh for the density of states, spin-polarised): 54 s on 16 vCPUs (Intel Xeon)."]}}